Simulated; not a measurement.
{"formula": "Pt2AgSn", "space_group": "Fm-3m", "property": "Mössbauer parameters", "of": {"nucleus": "119Sn"}, "method": {"name": "r²SCAN", "program": "dft", "known_error": "In our tests its isomer shifts missed 27 measured ones by 0.12 mm/s on average, and its splittings were typically a quarter off, and too large for tin(II)."}, "notes": ["The parameters are for atoms at rest. Velocities are for the γ ray of 23.87 keV.", "The isomer shift is against CaSnO₃ or SnO₂, from the density at the nucleus by a straight line that is fitted to the measured shifts of 27 sites. How well it ranks similar crystals hasn't been tested.", "The values leave out spin–orbit coupling."], "structure": {"cell": {"a": 6.47}, "sites": [["Pt", "8c", 0.25, 0.25, 0.25], ["Ag", "4a", 0, 0, 0], ["Sn", "4b", 0.5, 0.5, 0.5]], "relaxed_in": "r²SCAN", "starting_structure": "a calculated one from the Alexandria database"}, "values": {"sites": {"Sn": {"isomer_shift_mm_per_s": 1.24, "quadrupole_splitting_mm_per_s": 0}}}, "ground_state": {"method": "r²SCAN", "program": "dft", "energy_above_hull_meV_per_atom": 116, "magnetic_order": "none"}, "notes_on_the_results": {"notes": ["By Löwdin's projections, Sn's valence shell holds 1.39 s and 2.87 p electrons. These counts move charge from anions to cations, so they compare only between sites with like neighbours, and to about 0.03 electron. In a few test crystals an s electron was worth about +3.6 mm/s of shift, and a p electron −0.4."]}, "run_times": {"this_property": ["r²SCAN single point with electric field gradients, 2 runs (4 atoms): 22 s (18×18×18 k-mesh) and 35 s (25×25×25 k-mesh) on 4 vCPUs (Intel Xeon).", "r²SCAN single point (4 atoms, 15×15×15 k-mesh): 16 s on 4 vCPUs (Intel Xeon).", "Together these used 4.9 vCPU-minutes."]}}